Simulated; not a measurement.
{"formula": "CaB6", "space_group": "Pm-3m", "property": "the elastic constants, and the bulk, shear and Young's moduli, in HSE06+D3", "method": {"name": "small strains in HSE06, starting from the crystal as relaxed in HSE06+D3", "program": "dft", "run_in": "HSE06+D3", "as_run": ["The DFT code strained the relaxed crystal in HSE06+D3. Its stresses are corrected for a coarse k-mesh by runs of r²SCAN+rVV10. r²SCAN has next to no gap there, so that correction is rough."], "in_general": "The crystal is relaxed in HSE06, with D3 dispersion if its ground state is in HSE06+D3 or has layers, chains or molecules, and strained slightly along each independent direction, in its magnetic order. Each cell's atoms are relaxed on a coarse k-mesh, and r²SCAN's change of stress on a fine one corrects for that, except in magnetic, correlated or nearly gapless insulators. The moduli are Hill's means at 0 K. The DFT code relaxes the crystal and each strained cell's atoms, and gives the stresses. Our own scripts combine them and fit the constants.", "caveats": ["Those differ slightly, which adds to the error of any difference between the runs, and can by itself fail a check."]}, "caution": "Some of these results are doubtful; see the notes after them.", "structure": {"cell": {"a": 4.101}, "sites": [["Ca", "1a", 0, 0, 0], ["B", "6f", 0.2021, 0.5, 0.5]], "relaxed_in": "HSE06+D3", "starting_structure": "a measured one from the Crystallography Open Database"}, "values": {"bulk_modulus_in_HSE06+D3_in_GPa": 162, "shear_modulus_in_HSE06+D3_in_GPa": 95, "Young's_modulus_in_HSE06+D3_in_GPa": 238}, "notes_on_the_results": {"notes": ["The DFT code strained the relaxed crystal in HSE06+D3. Its stresses are corrected for a coarse k-mesh by runs of r²SCAN+rVV10. r²SCAN has next to no gap there, so that correction is rough.", "Elastic constants in GPa (atoms relaxed under strains of about 2%): C₁₁ = 480, C₁₂ = 3.2, C₄₄ = 45.3.", "A polycrystal, by Hill's mean: bulk modulus 162 GPa, shear modulus 94.8 GPa, Young's modulus 238 GPa, Poisson's ratio 0.26. The crystal is so anisotropic that the mean is only a rough guide, since Reuss's and Voigt's bounds put the shear modulus between 67.0 and 122 GPa.", "With 500 k-points on the coarse mesh in place of 256, the bulk and shear moduli are 162 and 94.8 GPa, and single strains' stiffnesses move by up to 1%.", "Held at the hybrid's lattice and not its own, and with its atoms relaxed, r²SCAN+rVV10 gives a bulk modulus of 170 GPa and a shear modulus of 95.5 GPa."], "on_the_method": {"caveats": ["With 500 k-points on the coarse mesh in place of 256, the bulk and shear moduli are 162 and 94.8 GPa, and single strains' stiffnesses move by up to 1%."]}}, "run_times": {"this_calculation": ["r²SCAN+rVV10 relaxation in a fixed cell for the elastic constants, 3 runs (7 atoms, 17×17×17 k-mesh): from 6 s (4 steps) to 24 s (5 steps) on 16 vCPUs (AMD EPYC), summing to 47 s.", "HSE06+D3 relaxation in a fixed cell for the elastic constants, 2 runs (7 atoms, 256 k-points, 3 steps): 9 to 12 s each on 16 vCPUs (AMD EPYC).", "r²SCAN+rVV10 single point for the elastic constants, 4 runs (7 atoms): from 7 s (256 k-points) to 10 s (500 k-points) on 4 vCPUs (Intel Xeon), summing to 33 s.", "r²SCAN+rVV10 single point for the elastic constants, 2 runs (7 atoms, 17×17×17 k-mesh): 5 s each on 16 vCPUs (AMD EPYC).", "HSE06+D3 single point for the elastic constants, 2 runs (7 atoms, 500 k-points): 9 to 12 s each on 16 vCPUs (AMD EPYC).", "Together these used 29 vCPU-minutes."]}}